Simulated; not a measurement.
{"series": "A molecule breaks one of a surface atom's bonds (the etchant: H₂O; the proton's relay: H₂O; the surface: Ge(100)-(2×1), with one X on each dimer atom; the site: 1; the bond: to X; the atom's end groups: X; the atom's bonds to the solid: 3)", "what_changes": "the halogen X", "about": "These values are gathered from the members' own records, and the series may have further members that aren't given here. A pair of members is compared in the methods that have both. The methods disagree on it if two put it in opposite orders, each by more than any stated margin, and it's otherwise too close to tell if one is within that margin. Signs are counted likewise. A percentage is null where the mean size is within the margin. Agreement between methods doesn't show that they're right.", "quantities": [{"quantity": "the barrier from the lowest earlier minimum on the surface to the saddle, in eV", "methods_and_checks": ["Plane-wave PAW DFT on slabs in VASP 6.6.1, with no zero-point terms. A learned potential proposed the structures, r²SCAN+rVV10 converged them, and any other method is a single point on those. Where 17 saddles from the same search were set against experiments, mostly for small molecules on silicon and metals, r²SCAN+rVV10's energy from the gas was off by 0.38 eV on average (70% of their mean size), and too low in 16. Against seven measured activation energies of eliminations from silanes, halodisilanes and germanes in the gas, r²SCAN+rVV10 with zero-point terms was off by 0.18 eV on average (8%), and missed our mark on the changes between like reactions (0.28 eV off, or about 100% of their mean size). On those molecules ωB97M-V (7%) and CCSD(T) (5%) met our marks. The highest step of one atom's removal didn't predict the measured activation energies of eight whole etches of Si and SiO₂, and missed our mark. Three of those, all by halogens or their atoms, had a stage for which no path to a stable product was found, and the other five were off by 0.8 eV on average (about 80%). These checks, and any counts of repeated searches, are from calculations in our DFT code, another code. The quickest 26 of 28 steps that were searched afresh in both codes had the same sort of outcome, though in one a search found only a part of the path. Their r²SCAN+rVV10 barriers and other energies differed by a mean 0.018 eV (under 2%), and by at most 0.05 eV but for two reaction energies (0.13 and 0.28 eV), whose searches probably found different products. The other 2 weren't compared. RPBE has no dispersion term, so can put a state that dispersion binds, as it does a large adsorbed molecule, far too high. The methods' agreement is therefore also counted without it. A value “on a cluster” is a hybrid's on the slab, corrected to the named method on a cluster that is cut from it, and so isn't independent of that hybrid's."], "members": [{"member": "F", "r²SCAN+rVV10": 0.31, "CCSD(T) on a cluster": 0.5, "HSE06-D3(BJ)": 0.36, "rev-vdW-DF2": 0.22, "RPBE": 0.19, "ωB97M-V on a cluster": 0.44}, {"member": "Cl", "note": "Its own record lists a doubt. Its saddle is very loose, or another motion's.", "r²SCAN+rVV10": 0.93, "CCSD(T) on a cluster": 1.02, "HSE06-D3(BJ)": 0.95, "rev-vdW-DF2": 0.91, "RPBE": 0.59, "ωB97M-V on a cluster": 1.06}, {"member": "Br", "note": "Its own record lists a doubt. Its saddle is very loose, or another motion's.", "r²SCAN+rVV10": 1.07, "CCSD(T) on a cluster": 1.29, "HSE06-D3(BJ)": 1.15, "rev-vdW-DF2": 1.03, "RPBE": 0.85, "ωB97M-V on a cluster": 1.26}], "agreement": {"margin": 0.03, "all methods but CCSD(T) on a cluster and RPBE and ωB97M-V on a cluster": {"on_each_member's_sign": {"agree": 3, "disagree": 0}, "on_each_pair's_order": {"agree": 3, "disagree": 0}}, "all methods": {"on_each_member's_sign": {"agree": 3, "disagree": 0}, "on_each_pair's_order": {"agree": 3, "disagree": 0}}, "HSE06-D3(BJ) against r²SCAN+rVV10": {"on_each_member's_sign": {"agree": 3, "disagree": 0}, "on_each_pair's_order": {"agree": 3, "disagree": 0}, "mean_difference": 0.05, "mean_absolute_difference_as_percent_of_the_mean_size": 6.5, "mean_absolute_difference_in_changes_between_members_as_percent_of_their_mean_size": 7.9}, "rev-vdW-DF2 against r²SCAN+rVV10": {"on_each_member's_sign": {"agree": 3, "disagree": 0}, "on_each_pair's_order": {"agree": 3, "disagree": 0}, "mean_difference": -0.05, "mean_absolute_difference_as_percent_of_the_mean_size": 6.5, "mean_absolute_difference_in_changes_between_members_as_percent_of_their_mean_size": 9.2}, "CCSD(T) on a cluster against r²SCAN+rVV10": {"on_each_member's_sign": {"agree": 3, "disagree": 0}, "on_each_pair's_order": {"agree": 3, "disagree": 0}, "mean_difference": 0.167, "mean_absolute_difference_as_percent_of_the_mean_size": 21.6, "mean_absolute_difference_in_changes_between_members_as_percent_of_their_mean_size": 17.1}, "RPBE against r²SCAN+rVV10": {"on_each_member's_sign": {"agree": 3, "disagree": 0}, "on_each_pair's_order": {"agree": 3, "disagree": 0}, "mean_difference": -0.227, "mean_absolute_difference_as_percent_of_the_mean_size": 29.4, "mean_absolute_difference_in_changes_between_members_as_percent_of_their_mean_size": 28.9}, "ωB97M-V on a cluster against r²SCAN+rVV10": {"on_each_member's_sign": {"agree": 3, "disagree": 0}, "on_each_pair's_order": {"agree": 3, "disagree": 0}, "mean_difference": 0.15, "mean_absolute_difference_as_percent_of_the_mean_size": 19.5, "mean_absolute_difference_in_changes_between_members_as_percent_of_their_mean_size": 7.9}}}, {"quantity": "the largest rise on the whole way from the reactants to the products, any desorption included, in eV", "methods_and_checks": ["Plane-wave PAW DFT on slabs in VASP 6.6.1, with no zero-point terms. A learned potential proposed the structures, r²SCAN+rVV10 converged them, and any other method is a single point on those. Where 17 saddles from the same search were set against experiments, mostly for small molecules on silicon and metals, r²SCAN+rVV10's energy from the gas was off by 0.38 eV on average (70% of their mean size), and too low in 16. Against seven measured activation energies of eliminations from silanes, halodisilanes and germanes in the gas, r²SCAN+rVV10 with zero-point terms was off by 0.18 eV on average (8%), and missed our mark on the changes between like reactions (0.28 eV off, or about 100% of their mean size). On those molecules ωB97M-V (7%) and CCSD(T) (5%) met our marks. The highest step of one atom's removal didn't predict the measured activation energies of eight whole etches of Si and SiO₂, and missed our mark. Three of those, all by halogens or their atoms, had a stage for which no path to a stable product was found, and the other five were off by 0.8 eV on average (about 80%). These checks, and any counts of repeated searches, are from calculations in our DFT code, another code. The quickest 26 of 28 steps that were searched afresh in both codes had the same sort of outcome, though in one a search found only a part of the path. Their r²SCAN+rVV10 barriers and other energies differed by a mean 0.018 eV (under 2%), and by at most 0.05 eV but for two reaction energies (0.13 and 0.28 eV), whose searches probably found different products. The other 2 weren't compared. RPBE has no dispersion term, so can put a state that dispersion binds, as it does a large adsorbed molecule, far too high. The methods' agreement is therefore also counted without it. A value “on a cluster” is a hybrid's on the slab, corrected to the named method on a cluster that is cut from it, and so isn't independent of that hybrid's."], "members": [{"member": "F", "note": "It includes the relay's own desorption.", "r²SCAN+rVV10": 1.71, "CCSD(T) on a cluster": 1.4, "HSE06-D3(BJ)": 1.46, "rev-vdW-DF2": 1.52, "RPBE": 0.57, "ωB97M-V on a cluster": 1.52}, {"member": "Cl", "note": "Its own record lists a doubt. It includes the relay's own desorption.", "r²SCAN+rVV10": 1.65, "CCSD(T) on a cluster": 1.45, "HSE06-D3(BJ)": 1.56, "rev-vdW-DF2": 1.52, "RPBE": 0.79, "ωB97M-V on a cluster": 1.55}, {"member": "Br", "note": "Its own record lists a doubt. It includes the relay's own desorption.", "r²SCAN+rVV10": 1.72, "CCSD(T) on a cluster": 1.61, "HSE06-D3(BJ)": 1.74, "rev-vdW-DF2": 1.63, "RPBE": 1.22, "ωB97M-V on a cluster": 1.69}], "agreement": {"margin": 0.03, "all methods but CCSD(T) on a cluster and RPBE and ωB97M-V on a cluster": {"on_each_member's_sign": {"agree": 3, "disagree": 0}, "on_each_pair's_order": {"agree": 1, "disagree": 1, "too_close_to_tell": 1}}, "all methods": {"on_each_member's_sign": {"agree": 3, "disagree": 0}, "on_each_pair's_order": {"agree": 1, "disagree": 1, "too_close_to_tell": 1}}, "HSE06-D3(BJ) against r²SCAN+rVV10": {"on_each_member's_sign": {"agree": 3, "disagree": 0}, "on_each_pair's_order": {"agree": 1, "disagree": 1, "too_close_to_tell": 1}, "mean_difference": -0.107, "mean_absolute_difference_as_percent_of_the_mean_size": 7.1, "mean_absolute_difference_in_changes_between_members_as_percent_of_their_mean_size": 385.7}, "rev-vdW-DF2 against r²SCAN+rVV10": {"on_each_member's_sign": {"agree": 3, "disagree": 0}, "on_each_pair's_order": {"agree": 1, "disagree": 0, "too_close_to_tell": 2}, "mean_difference": -0.137, "mean_absolute_difference_as_percent_of_the_mean_size": 8.1, "mean_absolute_difference_in_changes_between_members_as_percent_of_their_mean_size": 142.9}, "CCSD(T) on a cluster against r²SCAN+rVV10": {"on_each_member's_sign": {"agree": 3, "disagree": 0}, "on_each_pair's_order": {"agree": 1, "disagree": 1, "too_close_to_tell": 1}, "mean_difference": -0.207, "mean_absolute_difference_as_percent_of_the_mean_size": 12.2, "mean_absolute_difference_in_changes_between_members_as_percent_of_their_mean_size": 285.7}, "RPBE against r²SCAN+rVV10": {"on_each_member's_sign": {"agree": 3, "disagree": 0}, "on_each_pair's_order": {"agree": 1, "disagree": 1, "too_close_to_tell": 1}, "mean_difference": -0.833, "mean_absolute_difference_as_percent_of_the_mean_size": 49.2, "mean_absolute_difference_in_changes_between_members_as_percent_of_their_mean_size": 914.3}, "ωB97M-V on a cluster against r²SCAN+rVV10": {"on_each_member's_sign": {"agree": 3, "disagree": 0}, "on_each_pair's_order": {"agree": 1, "disagree": 0, "too_close_to_tell": 2}, "mean_difference": -0.107, "mean_absolute_difference_as_percent_of_the_mean_size": 6.3, "mean_absolute_difference_in_changes_between_members_as_percent_of_their_mean_size": 228.6}}}, {"quantity": "the saddle's energy from the gas, in eV", "methods_and_checks": ["Plane-wave PAW DFT on slabs in VASP 6.6.1, with no zero-point terms. A learned potential proposed the structures, r²SCAN+rVV10 converged them, and any other method is a single point on those. Where 17 saddles from the same search were set against experiments, mostly for small molecules on silicon and metals, r²SCAN+rVV10's energy from the gas was off by 0.38 eV on average (70% of their mean size), and too low in 16. Against seven measured activation energies of eliminations from silanes, halodisilanes and germanes in the gas, r²SCAN+rVV10 with zero-point terms was off by 0.18 eV on average (8%), and missed our mark on the changes between like reactions (0.28 eV off, or about 100% of their mean size). On those molecules ωB97M-V (7%) and CCSD(T) (5%) met our marks. The highest step of one atom's removal didn't predict the measured activation energies of eight whole etches of Si and SiO₂, and missed our mark. Three of those, all by halogens or their atoms, had a stage for which no path to a stable product was found, and the other five were off by 0.8 eV on average (about 80%). These checks, and any counts of repeated searches, are from calculations in our DFT code, another code. The quickest 26 of 28 steps that were searched afresh in both codes had the same sort of outcome, though in one a search found only a part of the path. Their r²SCAN+rVV10 barriers and other energies differed by a mean 0.018 eV (under 2%), and by at most 0.05 eV but for two reaction energies (0.13 and 0.28 eV), whose searches probably found different products. The other 2 weren't compared. RPBE has no dispersion term, so can put a state that dispersion binds, as it does a large adsorbed molecule, far too high. The methods' agreement is therefore also counted without it. A value “on a cluster” is a hybrid's on the slab, corrected to the named method on a cluster that is cut from it, and so isn't independent of that hybrid's."], "members": [{"member": "F", "r²SCAN+rVV10": -1.24, "CCSD(T) on a cluster": -0.79, "HSE06-D3(BJ)": -0.97, "rev-vdW-DF2": -1.15, "RPBE": -0.15, "ωB97M-V on a cluster": -0.92}, {"member": "Cl", "note": "Its own record lists a doubt. Its saddle is very loose, or another motion's.", "r²SCAN+rVV10": -0.19, "CCSD(T) on a cluster": 0.12, "HSE06-D3(BJ)": 0.03, "rev-vdW-DF2": -0.08, "RPBE": 0.79, "ωB97M-V on a cluster": 0.08}, {"member": "Br", "note": "Its own record lists a doubt. Its saddle is very loose, or another motion's.", "r²SCAN+rVV10": 0.06, "CCSD(T) on a cluster": 0.46, "HSE06-D3(BJ)": 0.3, "rev-vdW-DF2": 0.14, "RPBE": 1.22, "ωB97M-V on a cluster": 0.37}], "agreement": {"margin": 0.03, "all methods but CCSD(T) on a cluster and RPBE and ωB97M-V on a cluster": {"on_each_member's_sign": {"agree": 2, "disagree": 0, "too_close_to_tell": 1}, "on_each_pair's_order": {"agree": 3, "disagree": 0}}, "all methods": {"on_each_member's_sign": {"agree": 2, "disagree": 1}, "on_each_pair's_order": {"agree": 3, "disagree": 0}}, "HSE06-D3(BJ) against r²SCAN+rVV10": {"on_each_member's_sign": {"agree": 2, "disagree": 0, "too_close_to_tell": 1}, "on_each_pair's_order": {"agree": 3, "disagree": 0}, "mean_difference": 0.243, "mean_absolute_difference_as_percent_of_the_mean_size": 49.0, "mean_absolute_difference_in_changes_between_members_as_percent_of_their_mean_size": 3.8}, "rev-vdW-DF2 against r²SCAN+rVV10": {"on_each_member's_sign": {"agree": 3, "disagree": 0}, "on_each_pair's_order": {"agree": 3, "disagree": 0}, "mean_difference": 0.0933, "mean_absolute_difference_as_percent_of_the_mean_size": 18.8, "mean_absolute_difference_in_changes_between_members_as_percent_of_their_mean_size": 2.3}, "CCSD(T) on a cluster against r²SCAN+rVV10": {"on_each_member's_sign": {"agree": 2, "disagree": 1}, "on_each_pair's_order": {"agree": 3, "disagree": 0}, "mean_difference": 0.387, "mean_absolute_difference_as_percent_of_the_mean_size": 77.9, "mean_absolute_difference_in_changes_between_members_as_percent_of_their_mean_size": 10.8}, "RPBE against r²SCAN+rVV10": {"on_each_member's_sign": {"agree": 2, "disagree": 1}, "on_each_pair's_order": {"agree": 3, "disagree": 0}, "mean_difference": 1.08, "mean_absolute_difference_as_percent_of_the_mean_size": 216.8, "mean_absolute_difference_in_changes_between_members_as_percent_of_their_mean_size": 13.8}, "ωB97M-V on a cluster against r²SCAN+rVV10": {"on_each_member's_sign": {"agree": 2, "disagree": 1}, "on_each_pair's_order": {"agree": 3, "disagree": 0}, "mean_difference": 0.3, "mean_absolute_difference_as_percent_of_the_mean_size": 60.4, "mean_absolute_difference_in_changes_between_members_as_percent_of_their_mean_size": 3.8}}}, {"quantity": "the adsorption energy, in eV", "methods_and_checks": ["Plane-wave PAW DFT on slabs in VASP 6.6.1, with no zero-point terms. A learned potential proposed the structures, r²SCAN+rVV10 converged them, and any other method is a single point on those. Where 17 saddles from the same search were set against experiments, mostly for small molecules on silicon and metals, r²SCAN+rVV10's energy from the gas was off by 0.38 eV on average (70% of their mean size), and too low in 16. Against seven measured activation energies of eliminations from silanes, halodisilanes and germanes in the gas, r²SCAN+rVV10 with zero-point terms was off by 0.18 eV on average (8%), and missed our mark on the changes between like reactions (0.28 eV off, or about 100% of their mean size). On those molecules ωB97M-V (7%) and CCSD(T) (5%) met our marks. The highest step of one atom's removal didn't predict the measured activation energies of eight whole etches of Si and SiO₂, and missed our mark. Three of those, all by halogens or their atoms, had a stage for which no path to a stable product was found, and the other five were off by 0.8 eV on average (about 80%). These checks, and any counts of repeated searches, are from calculations in our DFT code, another code. The quickest 26 of 28 steps that were searched afresh in both codes had the same sort of outcome, though in one a search found only a part of the path. Their r²SCAN+rVV10 barriers and other energies differed by a mean 0.018 eV (under 2%), and by at most 0.05 eV but for two reaction energies (0.13 and 0.28 eV), whose searches probably found different products. The other 2 weren't compared. RPBE has no dispersion term, so can put a state that dispersion binds, as it does a large adsorbed molecule, far too high. The methods' agreement is therefore also counted without it. A value “on a cluster” is a hybrid's on the slab, corrected to the named method on a cluster that is cut from it, and so isn't independent of that hybrid's."], "members": [{"member": "F", "r²SCAN+rVV10": -1.55, "CCSD(T) on a cluster": -1.29, "HSE06-D3(BJ)": -1.33, "rev-vdW-DF2": -1.37, "RPBE": -0.34, "ωB97M-V on a cluster": -1.36}, {"member": "Cl", "note": "Its own record lists a doubt.", "r²SCAN+rVV10": -1.12, "CCSD(T) on a cluster": -0.9, "HSE06-D3(BJ)": -0.92, "rev-vdW-DF2": -0.99, "RPBE": 0.2, "ωB97M-V on a cluster": -0.98}, {"member": "Br", "note": "Its own record lists a doubt.", "r²SCAN+rVV10": -1.01, "CCSD(T) on a cluster": -0.83, "HSE06-D3(BJ)": -0.85, "rev-vdW-DF2": -0.89, "RPBE": 0.37, "ωB97M-V on a cluster": -0.9}], "agreement": {"margin": 0.03, "all methods but CCSD(T) on a cluster and RPBE and ωB97M-V on a cluster": {"on_each_member's_sign": {"agree": 3, "disagree": 0}, "on_each_pair's_order": {"agree": 3, "disagree": 0}}, "all methods": {"on_each_member's_sign": {"agree": 1, "disagree": 2}, "on_each_pair's_order": {"agree": 3, "disagree": 0}}, "HSE06-D3(BJ) against r²SCAN+rVV10": {"on_each_member's_sign": {"agree": 3, "disagree": 0}, "on_each_pair's_order": {"agree": 3, "disagree": 0}, "mean_difference": 0.193, "mean_absolute_difference_as_percent_of_the_mean_size": 15.8, "mean_absolute_difference_in_changes_between_members_as_percent_of_their_mean_size": 11.1}, "rev-vdW-DF2 against r²SCAN+rVV10": {"on_each_member's_sign": {"agree": 3, "disagree": 0}, "on_each_pair's_order": {"agree": 3, "disagree": 0}, "mean_difference": 0.143, "mean_absolute_difference_as_percent_of_the_mean_size": 11.7, "mean_absolute_difference_in_changes_between_members_as_percent_of_their_mean_size": 11.1}, "CCSD(T) on a cluster against r²SCAN+rVV10": {"on_each_member's_sign": {"agree": 3, "disagree": 0}, "on_each_pair's_order": {"agree": 3, "disagree": 0}, "mean_difference": 0.22, "mean_absolute_difference_as_percent_of_the_mean_size": 17.9, "mean_absolute_difference_in_changes_between_members_as_percent_of_their_mean_size": 14.8}, "RPBE against r²SCAN+rVV10": {"on_each_member's_sign": {"agree": 1, "disagree": 2}, "on_each_pair's_order": {"agree": 3, "disagree": 0}, "mean_difference": 1.3, "mean_absolute_difference_as_percent_of_the_mean_size": 106.2, "mean_absolute_difference_in_changes_between_members_as_percent_of_their_mean_size": 31.5}, "ωB97M-V on a cluster against r²SCAN+rVV10": {"on_each_member's_sign": {"agree": 3, "disagree": 0}, "on_each_pair's_order": {"agree": 3, "disagree": 0}, "mean_difference": 0.147, "mean_absolute_difference_as_percent_of_the_mean_size": 12.0, "mean_absolute_difference_in_changes_between_members_as_percent_of_their_mean_size": 14.8}}}, {"quantity": "the reaction energy, in eV", "methods_and_checks": ["Plane-wave PAW DFT on slabs in VASP 6.6.1, with no zero-point terms. A learned potential proposed the structures, r²SCAN+rVV10 converged them, and any other method is a single point on those. Where 17 saddles from the same search were set against experiments, mostly for small molecules on silicon and metals, r²SCAN+rVV10's energy from the gas was off by 0.38 eV on average (70% of their mean size), and too low in 16. Against seven measured activation energies of eliminations from silanes, halodisilanes and germanes in the gas, r²SCAN+rVV10 with zero-point terms was off by 0.18 eV on average (8%), and missed our mark on the changes between like reactions (0.28 eV off, or about 100% of their mean size). On those molecules ωB97M-V (7%) and CCSD(T) (5%) met our marks. The highest step of one atom's removal didn't predict the measured activation energies of eight whole etches of Si and SiO₂, and missed our mark. Three of those, all by halogens or their atoms, had a stage for which no path to a stable product was found, and the other five were off by 0.8 eV on average (about 80%). These checks, and any counts of repeated searches, are from calculations in our DFT code, another code. The quickest 26 of 28 steps that were searched afresh in both codes had the same sort of outcome, though in one a search found only a part of the path. Their r²SCAN+rVV10 barriers and other energies differed by a mean 0.018 eV (under 2%), and by at most 0.05 eV but for two reaction energies (0.13 and 0.28 eV), whose searches probably found different products. The other 2 weren't compared. RPBE has no dispersion term, so can put a state that dispersion binds, as it does a large adsorbed molecule, far too high. The methods' agreement is therefore also counted without it. A value “on a cluster” is a hybrid's on the slab, corrected to the named method on a cluster that is cut from it, and so isn't independent of that hybrid's."], "members": [{"member": "F", "r²SCAN+rVV10": 0.16, "CCSD(T) on a cluster": 0.11, "HSE06-D3(BJ)": 0.13, "rev-vdW-DF2": 0.15, "RPBE": 0.21, "ωB97M-V on a cluster": 0.16}, {"member": "Cl", "note": "Its own record lists a doubt.", "r²SCAN+rVV10": 0.54, "CCSD(T) on a cluster": 0.55, "HSE06-D3(BJ)": 0.63, "rev-vdW-DF2": 0.53, "RPBE": 0.44, "ωB97M-V on a cluster": 0.57}, {"member": "Br", "note": "Its own record lists a doubt.", "r²SCAN+rVV10": 0.71, "CCSD(T) on a cluster": 0.78, "HSE06-D3(BJ)": 0.88, "rev-vdW-DF2": 0.74, "RPBE": 0.56, "ωB97M-V on a cluster": 0.79}], "agreement": {"margin": 0.03, "all methods but CCSD(T) on a cluster and RPBE and ωB97M-V on a cluster": {"on_each_member's_sign": {"agree": 3, "disagree": 0}, "on_each_pair's_order": {"agree": 3, "disagree": 0}}, "all methods": {"on_each_member's_sign": {"agree": 3, "disagree": 0}, "on_each_pair's_order": {"agree": 3, "disagree": 0}}, "HSE06-D3(BJ) against r²SCAN+rVV10": {"on_each_member's_sign": {"agree": 3, "disagree": 0}, "on_each_pair's_order": {"agree": 3, "disagree": 0}, "mean_difference": 0.0767, "mean_absolute_difference_as_percent_of_the_mean_size": 20.6, "mean_absolute_difference_in_changes_between_members_as_percent_of_their_mean_size": 36.4}, "rev-vdW-DF2 against r²SCAN+rVV10": {"on_each_member's_sign": {"agree": 3, "disagree": 0}, "on_each_pair's_order": {"agree": 3, "disagree": 0}, "mean_difference": 0.00333, "mean_absolute_difference_as_percent_of_the_mean_size": 3.5, "mean_absolute_difference_in_changes_between_members_as_percent_of_their_mean_size": 7.3}, "CCSD(T) on a cluster against r²SCAN+rVV10": {"on_each_member's_sign": {"agree": 3, "disagree": 0}, "on_each_pair's_order": {"agree": 3, "disagree": 0}, "mean_difference": 0.01, "mean_absolute_difference_as_percent_of_the_mean_size": 9.2, "mean_absolute_difference_in_changes_between_members_as_percent_of_their_mean_size": 21.8}, "RPBE against r²SCAN+rVV10": {"on_each_member's_sign": {"agree": 3, "disagree": 0}, "on_each_pair's_order": {"agree": 3, "disagree": 0}, "mean_difference": -0.0667, "mean_absolute_difference_as_percent_of_the_mean_size": 21.3, "mean_absolute_difference_in_changes_between_members_as_percent_of_their_mean_size": 36.4}, "ωB97M-V on a cluster against r²SCAN+rVV10": {"on_each_member's_sign": {"agree": 3, "disagree": 0}, "on_each_pair's_order": {"agree": 3, "disagree": 0}, "mean_difference": 0.0367, "mean_absolute_difference_as_percent_of_the_mean_size": 7.8, "mean_absolute_difference_in_changes_between_members_as_percent_of_their_mean_size": 14.5}}}]}